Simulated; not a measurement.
{"formula": "ZrPdAl2", "space_group": "Cmcm", "property": "relaxed structure and formation energy", "method": {"name": "r²SCAN", "program": "dft", "known_error": "On alloys and other crystals with few anions or none in our tests, it missed measured formation enthalpies by 0.05 eV per atom and volumes by 1.5% on average. Its competing phases and elements may have used any of our builds. Put on one zero, their energies agreed within 0.13 meV per atom in nine of ten, but about one magnetic run in fifty ended in another state."}, "notes": ["A learned potential took the relaxation's first steps, and DFT finished it. No distortion of lower symmetry was looked for, except any that an order of spins or orbitals brings, so the crystal may be unstable against one.", "The hull is built from a list of measured and predicted phases of these elements, in the same method. Most of those were relaxed by a learned potential and then loosely by DFT, which in a few left the potential's cell as it was.", "In our tests the cohesive energies of 22 transition metals missed by 0.4 eV per atom on average, and a compound carries its elements' errors in proportion.", "The states at the Fermi level are averaged over about 0.1 eV.", "The formation energy is relative to ω-Zr (lower in r²SCAN than its usual form), fcc Pd (ferromagnetic in r²SCAN, unlike the real metal; the moments lower that metal by about 10 meV per Pd atom) and fcc Al.", "Our list of phases has no other structure of this formula, so none was compared."], "values": {"formation_energy_eV_per_atom": -0.764, "energy_above_hull_meV_per_atom": 35, "cohesive_energy_eV_per_atom": 5.01, "band_gap_eV": 0.0, "states_at_fermi_level_per_eV_per_atom": 0.36, "unenhanced_sommerfeld_coefficient_mJ_per_K2_per_mol_of_atoms": 0.84, "density_g_per_cm3": 6.13, "volume_Å3_per_atom": 17.04, "magnetic_order": "none", "dimensions_of_bonding": 3, "is_polar": false, "nearest_neighbours_Å": {"Pd–Al": 2.51, "Zr–Pd": 2.78}, "neighbours": {"Zr": "3 Pd (1 at 2.78 and 2 at 3.04 Å), 10 Al (4 at 2.93 and 6 at 3.21 Å) and 2 Zr at 3.56 Å [2 more Pd at 3.51 Å]", "Pd": "6 Al (2 at 2.51 and 4 at 2.60 Å) and 3 Zr (1 at 2.78 and 2 at 3.04 Å)", "Al": "3 Pd (1 at 2.51 and 2 at 2.60 Å), 2 Al at 2.62 and 2.69 Å and 5 Zr (2 at 2.93 and 3 at 3.21 Å)"}, "shortest_distances_of_other_pairs_Å": {"Pd–Pd": 3.97}, "lowest_mixture_of_other_formulas": [{"formula": "Zr2PdAl3", "space_group": "P6_3/mmc", "share_of_atoms": 0.75, "formation_energy_eV_per_atom": -0.757, "structure_is_by_analogy": true}, {"formula": "PdAl", "space_group": "P2_13", "share_of_atoms": 0.25, "formation_energy_eV_per_atom": -0.926, "structure_is_from": "the Materials Project"}], "energy_above_that_mixture_meV_per_atom": 35}, "structure": {"cell": {"a": 4.23, "b": 9.914, "c": 6.502}, "sites": [["Zr", "4c", 0, 0.0727, 0.25], ["Pd", "4c", 0, 0.7927, 0.25], ["Al", "8f", 0, 0.3682, 0.0487]], "relaxed_in": "r²SCAN", "before_relaxation": {"source": "a calculated one from the Alexandria database", "space_group": "Cmcm", "cell": {"a": 4.253, "b": 9.989, "c": 6.516}, "sites": [["Zr", "4c", 0, 0.0729, 0.25], ["Pd", "4c", 0, 0.7924, 0.25], ["Al", "8f", 0, 0.3693, 0.0484]]}}, "notes_on_the_results": {"notes": ["The relaxed crystal is itself among the listed phases, one from Alexandria.", "No lower state came from starting with parallel or opposed spins."]}, "run_times": {"relaxation_and_ground_state": ["The learned potential PET-MAD, first guess at the structure, which DFT may not use (8 atoms): 13 s on 4 vCPUs (Intel Xeon).", "r²SCAN single point, 8 runs (8 atoms): from 8 s (288 k-points, light settings) to 19 s (648 k-points) on 4 vCPUs (AMD EPYC), summing to 1.8 min.", "r²SCAN single point, 4 runs (16 atoms, spin-polarised, light settings): from 9 s (120 k-points) to 16 s (144 k-points) on 16 vCPUs (AMD EPYC), summing to 48 s.", "r²SCAN relaxation (8 atoms, 300 k-points, 6 steps): 9 s on 16 vCPUs (AMD EPYC).", "r²SCAN single point with band energies (8 atoms, 320 k-points, bands at 261 k-points): 7 s on 16 vCPUs (AMD EPYC).", "Together these used 25 vCPU-minutes."]}}